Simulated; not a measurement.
{"formula": "RbCrCl3", "space_group": "P-1", "property": "electronic permittivity and Born charges", "method": {"name": "HSE06 perturbation theory, with the ions held, on the structure from r²SCAN+U+rVV10 (U = 1 eV on Cr), in its magnetic order", "program": "dft", "known_error": "In our tests of HSE06 on 15 magnetic insulators, beside four in which it gave no value or didn't finish, the electronic permittivity was typically 6% from the measured one, and no crystal's mean error was much over 10%, except in two compounds of Eu, whose values were 20 and 51% too high."}, "notes": ["The indices and the reflectance, at normal incidence, hold well below the gap and above the vibrations, and the polarisability is by Clausius and Mossotti's relation. A single permittivity is a mean over directions, and the single index and the reflectance follow from the mean electronic permittivity. The principal indices are listed lowest first, and the birefringence is their spread.", "Tensors have x along a and y in the plane of a and b, and a Born tensor is that of the atom at its site's listed position, with a row for each direction of the field. An element's sites are numbered in the structure's order.", "The structure's stability wasn't tested in HSE06.", "The remaining notes are on the crystal's structure and ground state.", "In our tests on five chlorides and bromides, the gap in r²SCAN with a U was up to 1.5 eV too narrow.", "r²SCAN+U+rVV10 can choose the wrong magnetic order, or give one to a crystal that really has none.", "With a U, an order of the d orbitals can distort a crystal far more than it really does."], "values": {"electronic_permittivity": 2.87, "refractive_index": 1.69, "principal_refractive_indices": [1.663, 1.672, 1.747], "birefringence": 0.084, "reflectance_below_the_gap": 0.066, "electronic_polarisability_Å3_per_formula_unit": 11.9, "electronic_permittivity_tensor": [[3.05, 0.01, -0.02], [0.01, 2.77, -0.01], [-0.02, -0.01, 2.79]], "born_charges_e": [{"site": "Rb", "mean": 1.32, "tensor": [[1.22, -0.04, 0.06], [-0.06, 1.36, 0], [0.08, 0, 1.36]]}, {"site": "Cr1", "mean": 1.81, "tensor": [[2.35, 0.05, -0.02], [0.08, 1.39, 0.02], [-0.08, 0.02, 1.68]]}, {"site": "Cr2", "mean": 1.82, "tensor": [[2.37, -0.01, -0.06], [0.04, 1.64, -0.12], [-0.11, -0.12, 1.44]]}, {"site": "Cl1", "mean": -1.08, "tensor": [[-1.2, 0.03, 0.05], [0, -0.72, 0.01], [0.02, 0.02, -1.33]]}, {"site": "Cl2", "mean": -0.97, "tensor": [[-1.18, 0.04, -0.05], [0.02, -0.98, -0.23], [0, -0.23, -0.73]]}, {"site": "Cl3", "mean": -1.08, "tensor": [[-1.2, -0.06, -0.01], [-0.03, -1.17, 0.27], [0, 0.26, -0.87]]}]}, "structure": {"cell": {"a": 6.209, "b": 6.907, "c": 6.92, "alpha": 61.02, "beta": 89.94, "gamma": 87.79}, "sites": [["Rb", "2i", 0.246, 0.6665, 0.6636], ["Cr", "1a", 0, 0, 0], ["Cr", "1d", 0.5, 0, 0], ["Cl", "2i", 0.1975, 0.165, 0.6652], ["Cl", "2i", 0.2419, 0.1585, 0.1563], ["Cl", "2i", 0.3103, 0.6648, 0.1636]], "relaxed_in": "r²SCAN+U+rVV10 (U = 1 eV on Cr)", "starting_structure": "a calculated one from the Materials Project"}, "ground_state": {"method": "r²SCAN+U+rVV10", "program": "dft", "energy_above_hull_meV_per_atom": 0, "magnetic_order": "antiferromagnetic"}, "notes_on_the_results": {"notes": ["The remaining notes are on the crystal's structure and ground state.", "The crystal's relaxation began in space group C2/m with 10 atoms in the primitive cell, and didn't keep that symmetry."]}, "run_times": {"this_property": ["HSE06 single point (20 atoms, 8 k-points, spin-polarised): 4.0 min on 16 vCPUs (AMD EPYC).", "HSE06 DFPT permittivity and Born charges with their ground state (20 atoms, 8 k-points, further k-points of its own for the field's response, spin-polarised): 4.5 min on 32 vCPUs (AMD EPYC).", "Together these used 3.4 vCPU-hours."]}}